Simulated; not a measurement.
{"formula": "Rb5YbO4", "space_group": "Pmmn", "property": "effective masses", "method": {"name": "r²SCAN without spin–orbit coupling or phonons, as the bare bands' conductivity masses, averaged over each edge's carriers at 300 K", "program": "The DFT code and BoltzTraP2 26.3.1"}, "notes": ["A carrier's mass is the harmonic mean over directions.", "The distance to the next band is the least at one k-point, among the states within 0.1 eV of the edge.", "The masses are averaged over magnetic domains.", "Spin–orbit coupling on its heavy atoms can change the masses markedly.", "The moments are held in their order, which a real crystal may have lost at 300 K. Another order, even of nearly the same energy, can halve or double a heavy mass.", "Values are capped at 50 mₑ. A heavier mass is only rough, and the interpolation's noise can make it far too light.", "The remaining notes are on the crystal's structure and ground state.", "r²SCAN binds trivalent Yb too weakly, by about 0.6 eV for each Yb atom beyond its usual error, and divalent YbCl₂ by 0.4, in our tests against measurement. It also puts Yb's filled 4f levels too high, which narrows the gap of a compound of divalent Yb or closes it.", "Beside the open 4f shell of trivalent Ce, Eu or Yb, the gap in r²SCAN usually opens at the 4f levels, and was 4 to 8 times too narrow in our tests on five oxides.", "With spin–orbit coupling a gap in r²SCAN is usually too narrow, so it needn't be nearer the real one than the gap without.", "r²SCAN can choose the wrong magnetic order, or give one to a crystal that really has none."], "caution": "Some of these results are doubtful; see the notes after them.", "structure": {"origin_choice": 2, "cell": {"a": 8.411, "b": 8.937, "c": 6.559}, "sites": [["Rb", "2a", 0.25, 0.25, 0.1608], ["Rb", "8g", 0.0154, 0.5607, 0.2599], ["Yb", "2b", 0.25, 0.75, 0.7848], ["O", "4e", 0.25, 0.5488, 0.959], ["O", "4f", 0.5345, 0.25, 0.3819]], "relaxed_in": "r²SCAN", "starting_structure": "a guess, made by putting other elements into another crystal's structure, and relaxing or resizing it with learned potentials"}, "values": {"electron_mass_mₑ": "over 50", "electron_masses_by_direction_mₑ": {"along b": "over 50", "along a": "over 50", "along c": "over 50"}, "electron_density_of_states_mass_mₑ": 24, "effective_density_of_conduction_states_at_300_K_per_cm3": 3e+21, "distance_to_the_next_conduction_band_of_its_spin_eV": 0.0, "hole_mass_mₑ": "over 50", "hole_masses_by_direction_mₑ": {"along b": "over 50", "along a": "over 50", "along c": "over 50"}, "hole_density_of_states_mass_mₑ": 20, "effective_density_of_valence_states_at_300_K_per_cm3": 2.3e+21, "distance_to_the_next_valence_band_of_its_spin_eV": 0.0}, "ground_state": {"method": "r²SCAN", "program": "dft", "energy_above_hull_meV_per_atom": 6, "magnetic_order": "antiferromagnetic", "kind_of_order_is_decided_in_this_method": false}, "notes_on_the_results": {"notes": ["Electrons: 580 mₑ along b, 1900 along a and 3000 along c, with a harmonic mean of 1200. Their density-of-states mass, with all bands and valleys, is 24.0 mₑ. At the edge's own wavevector, the next band of its spin lies 0.01 eV higher. Among the states within 0.1 eV of the edge, that vertical distance falls to zero.", "Holes: 110 mₑ along b, 230 along a and 250 along c, with a harmonic mean of 170. Their density-of-states mass, with all bands and valleys, is 20.4 mₑ. At the edge's own wavevector, the next band of its spin lies 0.04 eV lower. Among the states within 0.1 eV of the edge, that vertical distance falls to zero.", "The gap of these bands, 1.00 eV, is well under HSE06's, 3.02, so their edges may be other states than the real ones, or have other shapes.", "The magnetic cell is twice as large as the crystal's primitive cell. That folds the bands, so the next band can be the same one, brought from another wavevector.", "The remaining notes are on the crystal's structure and ground state.", "The magnetic order is undecided, since the states that were compared may fill their orbitals differently.", "The ground state's band edges weren't searched for again with spin–orbit coupling, so its gap with that may be too wide."], "on_the_method": {"known_error": "We have no test on magnets or on bands as narrow as its electrons' and holes', whose masses depend strongly on the functional, and whose real carriers often hop as small polarons."}}, "run_times": {"this_property": ["r²SCAN single point with band energies, 6 runs (40 atoms, 48 k-points, spin-polarised): from 1.9 min (bands at 36 k-points) to 9.3 min (bands at 160 k-points) on 16 vCPUs (Intel Xeon), summing to 29 min.", "BoltzTraP2, band interpolation and Boltzmann transport (40 atoms, 24 bands, 22 irreducible k-points): 3 s on 4 vCPUs (AMD EPYC).", "Together these used 7.7 vCPU-hours."]}}